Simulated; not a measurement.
{"film": "amorphous In–Ga–Zn oxide (In:Ga:Zn = 5:1:6)", "defect": "one added H", "method": "Plane-wave PAW DFT in VASP 6.6.1, with the potentials In_d, Ga_d_GW, Zn, O and H, at 450 eV, in a periodic amorphous cell of about 72 metal atoms, made self-consistent at the one k-point (¼, ¼, ¼). Each run begins with a rough one in PBEsol, which in a charged cell gives a BRMIX warning, as it starts from neutral atoms. Every run is a single point at a structure that r²SCAN relaxed in our DFT code, in a cell that a learned potential had quenched. A defect's structure is a minimum from a search about one site. It needn't be the lowest there, nor its charge the stable one. The cell has one defect for about 100 O, and a uniform background cancels any charge. Its O are matched to the perfect film's by the least movement, which also names any vacant site, and a distance from the defect is from the nearest of that site and its H. r²SCAN and LAK are meta-GGAs, and HSE06 is a screened hybrid. A shift is a core electron's binding energy, as XPS sees it, less its element's mean in the perfect cell. An initial-state shift has no hole, and is that of the depth of r²SCAN's 1s level, for the metals too. A shift with the hole comes from the cost in total energy of taking an electron from one atom's O 1s, In 3d, Ga 2p or Zn 2p shell and out of the cell, while the valence electrons relax, without spin, and the atoms and the other core electrons are held. That cost less the 1s level's depth is set against its mean over eight O, or two atoms of that metal, drawn at random from the perfect cell, and the difference is added to the initial-state shift. A defect's cell is aligned with the perfect one on the levels of the half of the atoms that lie furthest from the defect. The atoms described are any hydroxyl's O, the nearest metal to any H on metal and, where electrons are trapped, the nearby metal or pair of metals whose spheres gain most s electrons in r²SCAN. Beside an H, those must also match the metals that hold the electrons in our DFT code. If that leaves no O or no metal, the most changed one is added, which is that within 4 Å whose 1s level the defect moves most, up or down. In, Ga and Zn count as bonded to O within 2.65, 2.35 and 2.5 Å, and to H within 2.45, 2.2 and 2.25, and H to O within 1.3.", "film's_making": "The film is modelled by 7 cubic, periodic and stoichiometric cells of 162 atoms, with no surface and no hydrogen of their own. A learned potential cooled each from a melt, at 10 K/ps from 1,900 to 700 K, at no pressure. 1 more of this film's cells was dropped for beginning to crystallise. r²SCAN relaxed the cells to zero pressure, though a cube keeps a shear stress of about 1 GPa, and aged them: it put a vacancy (neutral, and +2) or a proton at each O, or a hydride beside each metal atom, relaxed, undid that and relaxed again, and kept any form that was over 0.04 eV lower with no O–O or metal–metal bond. A wider search can still find lower ones. A sputtered or ALD film isn't made so, and its structure may differ.", "known_errors": "An initial-state shift can have the wrong sign beside a defect: in our first 450 or so defects, r²SCAN's hole added 0.4 to 1.0 eV at a hydroxyl, and took 0.3 to 1.0 eV from a metal with trapped electrons, 0.2 ± 0.1 from a hydride's metal and 0.1 ± 0.2 from an O beside a vacancy. Beside a charged defect that was alone, with no free carriers, the shifts would be roughly 0.2 eV higher for each positive charge and lower for each negative one, which can be 100% of them, and that isn't added. The few drawn atoms leave the zero of the shifts with a hole unsure by about 0.04 eV, or 8% of a shift of 0.5 eV. In five defects' cells, a cutoff of 600 eV or four k-points moved r²SCAN's shifts by at most 0.01 eV, or 2% of their mean size. Between gases, such shifts were within about 5% of those of PySCF with all electrons, though each metal had only two or three gases. No larger cell was tried, and no second code has repeated a film.", "lab_check": "Against hydroxyls' measured O 1s shifts in eight crystalline hydroxides and oxyhydroxides, r²SCAN's were 14% (0.16 eV) off on average, mostly too small, which passes our bar of 25%. LAK's and HSE06's were 12% off. In amorphous InGaZnO₄, ZnGa₂O₄ and ZnAl₂O₄, seven separations of O 1s from a metal's line, less the same in that metal's own oxide, were 92% (0.23 eV) off in r²SCAN, which misses that bar, though the sources themselves scatter by 0.1 to 0.3 eV. The shifts of metal–metal bonds in GaSe and InSe had the right sign and were 33% too small, but are too few for a test. No shift at a vacancy or a hydride was checked.", "series": "XPS shifts: added H atoms in amorphous In–Ga–Zn oxide (In:Ga:Zn = 5:1:6)", "cell": {"name": "cell 3, site 73", "atoms_with_no_defect": "In30 Ga6 Zn36 O90", "side_Å": 12.78, "film's_density_g/cm³": 6.14}, "charge": "−1", "hydrogen_is": "H on metal", "atoms_within_4_Å_of_the_defect_or_described_below,_by_their_numbers_in_this_cell,_xyz_in_Å": "H 162: 0.00 0.00 0.00; Zn 67: -1.02 1.04 0.80; Zn 57: -0.52 -1.41 -0.84; O 73: 0.35 0.87 -2.54; O 160: -1.56 -2.12 0.67; O 109: -0.75 0.43 2.65; Ga 33: 1.84 -0.10 -2.14; O 95: 1.14 -1.81 -1.86; O 126: -0.99 2.73 -0.23; O 154: 2.89 0.44 -0.64; Zn 60: 0.27 2.53 -1.62; In 9: -0.61 -1.77 2.45; O 78: -2.98 0.99 0.43; O 150: -2.01 -1.22 -2.14; O 116: 1.42 -1.38 2.58; O 89: 1.84 2.15 1.74; In 19: 1.35 0.69 3.09; In 26: -3.36 0.29 -1.58; Zn 48: 3.60 -0.97 0.46", "about_this_form": ["This form came from a search for H on metal, which usually isn't the lowest at this charge: in r²SCAN a hydroxyl beside a metal–metal bond is often lower."], "atoms": [{"line": "O 1s of atom 73", "is": "the most changed O within 4 Å", "neighbours_(and_how_many_O_each_metal_has)": "Ga at 1.82 Å (4 O), Zn at 1.90 Å (4 O), In at 2.16 Å (5 O)", "from_the_defect_Å": 2.71, "in_the_perfect_film": "Ga at 1.87 Å (4 O), Zn at 2.02 Å (4 O), Zn at 2.10 Å (4 O), Zn at 2.14 Å (4 O)", "moved_from_there_Å": 1.54, "initial-state_shift_in_r²SCAN_eV": -0.39, "of_which_the_change_from_the_perfect_film_eV": -0.37, "shift_with_the_hole_eV": {"r²SCAN": -0.25, "LAK": -0.25, "HSE06": -0.25}}, {"line": "Zn 2p of atom 67", "is": "the nearest metal to an H on metal", "neighbours": "O at 1.97, 1.98 and 2.00 Å; H at 1.66 Å; nearest metal Zn at 2.99 Å", "from_the_defect_Å": 1.66, "in_the_perfect_film": "O at 1.94, 1.94, 2.04 and 2.14 Å; nearest metal Zn at 2.93 Å", "moved_from_there_Å": 0.15, "initial-state_shift_in_r²SCAN_eV": 0.41, "of_which_the_change_from_the_perfect_film_eV": 0.12, "shift_with_the_hole_eV": {"r²SCAN": 0.11, "LAK": 0.06, "HSE06": 0.13}}], "other_atoms_within_4_Å": {"columns": "the atom (and its neighbours), its distance from the defect in Å, its initial-state shift in r²SCAN, and the change in that from the perfect film, in eV", "rows": ["Zn 57 (3 O and 1 H, was 4 O) 1.72 0.32 0.34", "O 160 (InZn2) 2.72 -0.26 -0.21", "O 109 (In3Zn) 2.79 0.04 -0.28", "Ga 33 (4 O) 2.83 -0.11 -0.15", "O 95 (InGaZn2) 2.84 0.18 0.00", "O 126 (In2Zn2) 2.91 0.06 0.22", "O 154 (In2GaZn) 2.99 0.21 0.07", "Zn 60 (4 O) 3.02 -0.13 -0.07", "In 9 (5 O) 3.08 -0.01 -0.01", "O 78 (In2Zn2) 3.17 0.19 0.12", "O 150 (InZn3) 3.18 0.31 0.21", "O 116 (In3) 3.25 -0.27 -0.23", "O 89 (In2Zn) 3.32 -0.49 0.07", "In 19 (5 O, was 4 O) 3.44 -0.14 -0.16", "In 26 (5 O) 3.73 0.16 0.12", "Zn 48 (4 O) 3.76 -0.19 0.04"]}, "initial-state_shifts_in_r²SCAN_of_the_cell's_90_O": {"mean_change_from_the_perfect_film_of_the_10_within_4_Å_eV": -0.04, "greatest_eV": {"here": 0.99, "at_the_same_sites_in_the_perfect_film": 0.88}, "number_over_+0.8_eV": {"here": 2, "at_the_same_sites_in_the_perfect_film": 2}}, "rough_addition_to_the_shifts_beside_the_defect_if_it_were_alone,_with_no_background_or_free_carriers,_as_a_point_charge_in_the_film's_calculated_static_permittivity_eV": -0.19, "mean_seconds_for_one_hole_on_16_vCPUs,_with_the_last_two_starting_from_r²SCAN's_orbitals": {"the start in PBEsol": 172, "r²SCAN": 267, "LAK": 330, "HSE06": 1896}, "run_times": ["r²SCAN ground state, with core levels and field gradients, in VASP, 2 runs (162 to 163 atoms): 515 to 588 s each on 16 vCPUs (AMD EPYC).", "single points with a core hole in r²SCAN, then LAK, then HSE06, in VASP, 2 runs (163 atoms): 2,627 to 2,707 s each on 16 vCPUs (AMD EPYC, Intel Xeon).", "LAK ground state, with core levels and field gradients, in VASP (163 atoms): 526 s on 16 vCPUs (Intel Xeon).", "HSE06 ground state, with core levels and field gradients, in VASP (163 atoms): 2,958 s on 16 vCPUs (AMD EPYC)."]}